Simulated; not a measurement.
{"formula": "CsPuCl4", "space_group": "P2_1/c", "property": "magnetic ground state among collinear orders", "method": {"name": "r²SCAN+rVV10", "program": "dft", "known_error": "On compounds of Ce, Yb and the actinides in our tests, it told rightly whether a magnet has a net moment or is an antiferromagnet in 29 of 41, and gave moments to 30 of 43 that have no magnetic order."}, "notes": ["The moments are spins alone, and a site's is that within a sphere whose radius is about 0.4 of its atom's shortest bond.", "The values with spin–orbit coupling rest on a further run, with no atom moved and the spins started along c. All the others leave it out. A small change in an actinide's spin doesn't show that the coupling matters little.", "A partly filled 5f shell has several states in r²SCAN, and a calculation can end in one that is up to 0.1 eV per atom above the lowest, with another gap and another ranking of the magnetic orders.", "The moments on plutonium are the spins alone, without the orbital moment, which opposes the spin and is usually as large or larger. The real moments on plutonium, and their order, may be quite different, or they may vanish. With five 5f electrons plutonium's real moment is about 1 μB at most, and with six it is zero, so a larger spin here doesn't mean a larger real moment.", "r²SCAN puts the filled 5f levels of plutonium too high and the empty ones too low, so the real gap may be much wider than r²SCAN's, as it was by 1.5 to 2 eV in our tests of three dioxides.", "With spin–orbit coupling a gap in r²SCAN+rVV10 is usually too narrow, so it needn't be nearer the real one than the gap without."], "caution": "Some of these results are doubtful; see the notes after them.", "structure": {"cell": {"a": 8.285, "b": 7.479, "c": 6.47, "beta": 85.61}, "sites": [["Cs", "2a", 0, 0, 0], ["Pu", "2d", 0.5, 0, 0.5], ["Cl", "4e", 0.1953, 0.0987, 0.4718], ["Cl", "4e", 0.3997, 0.6658, 0.3667]], "relaxed_in": "r²SCAN+rVV10", "starting_structure": "a calculated one from the Alexandria database"}, "values": {"magnetic_order": "ferromagnetic", "kind_of_order_is_decided_in_this_method": false, "net_moment_μB_per_formula_unit": 5.0, "magnetisation_T": 0.29, "site_moments_μB": {"Pu": 4.68}, "with_spin_orbit": {"sizes_of_spin_moments_μB": {"Pu": 4.52}, "net_spin_moment_μB_per_formula_unit": 4.86}, "without_it_on_the_same_k_points": {"sizes_of_spin_moments_μB": {"Pu": 4.68}, "net_spin_moment_μB_per_formula_unit": 5.0}, "list_of_orders": [{"order": "spins opposed in none of the Pu–Pu pairs at 4.94 Å, none at 6.47 Å and all at 8.29 Å", "energy_meV_per_magnetic_atom": -0.1}, {"order": "parallel spins", "energy_meV_per_magnetic_atom": 0}, {"order": "spins opposed in half of the Pu–Pu pairs at 4.94 Å, all at 6.47 Å and half at 8.29 Å", "energy_meV_per_magnetic_atom": 2.7}, {"order": "spins opposed in half of the Pu–Pu pairs at 4.94 Å, none at 6.47 Å and none at 8.29 Å", "energy_meV_per_magnetic_atom": 2.7}, {"order": "spins opposed in all of the Pu–Pu pairs at 4.94 Å, none at 6.47 Å and none at 8.29 Å", "energy_meV_per_magnetic_atom": 5.2}]}, "ground_state": {"method": "r²SCAN+rVV10", "program": "dft", "energy_above_hull_meV_per_atom": 50}, "notes_on_the_results": {"notes": ["By their coarse meshes of k-points, the list's energies can be several meV off.", "The magnetic order is undecided, since the lowest states are too close to rank with confidence. One of them has opposed spins and no net moment, and the values are for another.", "This is the lowest state found from 16 collinear starts. The list's distances and energies, per Pu, are from rougher runs with fewer k-points, on the structure relaxed from parallel spins. With the full k-points, and relaxed only where that promised a gain, the best other state lies 0.1 meV per Pu higher. In the rougher runs, an opposed order at +3.1 meV per Pu has a gap in r²SCAN+rVV10 that is 0.08 eV wider than parallel spins'. The list leaves out further states, from +2.8 up."]}}